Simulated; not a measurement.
{"formula": "Ca3Au2Sn2", "space_group": "C2/m", "property": "Mössbauer parameters", "of": {"nucleus": "119Sn"}, "method": {"name": "r²SCAN", "program": "dft", "known_error": "In our tests its isomer shifts missed 27 measured ones by 0.12 mm/s on average, and its splittings were typically a quarter off, and too large for tin(II)."}, "notes": ["The parameters are for atoms at rest. Velocities are for the γ ray of 23.87 keV. The splitting has the sign of eQVzz, for the excited level's tabulated quadrupole moment Q of −132 mb (Stone, IAEA, INDC(NDS)-0833, 2021).", "The isomer shift is against CaSnO₃ or SnO₂, from the density at the nucleus by a straight line that is fitted to the measured shifts of 27 sites. How well it ranks similar crystals hasn't been tested.", "Spin–orbit coupling is left out, which can move the gradients at and beside Au and Sn. In our tests it moved some heavy elements' by next to nothing, and Bi's in Bi₂Se₃ by over half."], "values": {"sites": {"Sn": {"isomer_shift_mm_per_s": 2.0, "quadrupole_splitting_mm_per_s": -1.08, "Vzz_1e21_V_per_m2": 12.9, "asymmetry": 0.18, "Vzz_axis": "towards a neighbouring Sn"}}}, "structure": {"cell": {"a": 11.4, "b": 4.549, "c": 7.641, "beta": 107.49}, "sites": [["Ca", "2a", 0, 0, 0], ["Ca", "4i", 0.1716, 0, 0.6532], ["Au", "4i", 0.3203, 0, 0.0686], ["Sn", "4i", 0.4542, 0, 0.6575]], "relaxed_in": "r²SCAN", "starting_structure": "a calculated one from the Alexandria database"}, "ground_state": {"method": "r²SCAN", "program": "dft", "energy_above_hull_meV_per_atom": 40, "magnetic_order": "none"}, "notes_on_the_results": {"notes": ["By Löwdin's projections, Sn's valence shell holds 1.48 s and 3.29 p electrons, of which the p orbital along the axis of Vzz holds 0.92 electrons, and the two across it 1.18 each on average. These counts move charge from anions to cations, so they compare only between sites with like neighbours, and to about 0.03 electron. In our tests such counts followed large changes of a gradient, but not always those of about 10%. In a few test crystals an s electron was worth about +3.6 mm/s of shift, and a p electron −0.4."]}, "run_times": {"this_property": ["r²SCAN single point with electric field gradients, 2 runs (7 atoms): 15 s (960 k-points) and 27 s (2,160 k-points) on 16 vCPUs (AMD EPYC).", "r²SCAN single point (7 atoms, 576 k-points): 16 s on 16 vCPUs (AMD EPYC).", "Together these used 15 vCPU-minutes."]}}